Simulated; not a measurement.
{"formula": "RbGd2CuS4", "space_group": "Cmcm", "property": "band gap and magnetic moments under pressure", "method": {"name": "r²SCAN, from cells of slightly less and more volume with the shape and atoms relaxed, at 0 K", "program": "dft", "known_error": "In our tests of r²SCAN on nine mostly stiff crystals without moments, the gap's dE/d ln V was on average 1.0 eV from the measured one and its dE/dP 7 meV per GPa, though a soft crystal's error per GPa can be many times that, and those tests say nothing of a magnet's slopes."}, "notes": ["The remaining notes are on the crystal's structure and ground state.", "The gap in r²SCAN is typically 20 to 30% too narrow, by our tests.", "r²SCAN can choose the wrong magnetic order, or give one to a crystal that really has none."], "values": {"gap_slope_with_pressure_meV_per_GPa": -37.0, "gap_slope_with_log_volume_eV": 2.07, "least_direct_gap_slope_with_log_volume_eV": 1.68, "log_moment_slope_with_log_volume": 0.01, "hydrostatic_bulk_modulus_GPa": 56.0}, "structure": {"cell": {"a": 4.009, "b": 13.836, "c": 13.821}, "sites": [["Rb", "4c", 0, 0.1062, 0.25], ["Gd", "8f", 0, 0.3656, 0.0613], ["Cu", "4c", 0, 0.8339, 0.25], ["S", "4a", 0, 0, 0], ["S", "4c", 0, 0.423, 0.25], ["S", "8f", 0, 0.2601, 0.6103]], "relaxed_in": "r²SCAN", "starting_structure": "a measured one from the Crystallography Open Database"}, "ground_state": {"method": "r²SCAN", "program": "dft", "energy_above_hull_meV_per_atom": 0, "band_gap_eV": 1.24, "magnetic_order": "antiferromagnetic"}, "notes_on_the_results": {"notes": ["With 2% less and more volume (steps of 0.02 in ln V), and the shape and atoms relaxed, in the same magnetic order, the pressure changes by +1.17 and −1.07 GPa, which is a bulk modulus of 56.0 GPa. Each 1% of volume changes a by 0.30%, b by 0.38% and c by 0.32%.", "The r²SCAN gap changes by −42 meV when squeezed and by +41 meV when stretched, so dE/d ln V is 2.07 eV and dE/dP is −37.0 meV per GPa.", "The least direct gap changes by −33 meV when squeezed and by +34 meV when stretched, so its dE/d ln V is 1.68 eV and its dE/dP is −30.0 meV per GPa.", "The integral of the spin density's size, which is 1.78 μB per atom, changes by −0.02% when squeezed and by +0.02% when stretched, so d ln m/d ln V is 0.01."]}, "run_times": {"this_property": ["r²SCAN relaxation in a fixed cell, 6 runs (16 atoms, 96 k-points, spin-polarised): from 37 s (1 step) to 99 s (5 steps) on 16 vCPUs (AMD EPYC), summing to 6.2 min.", "r²SCAN single point with band energies, 3 runs (16 atoms, 96 k-points, bands at 31 k-points, spin-polarised): 32 to 47 s each on 16 vCPUs (AMD EPYC), summing to 2.0 min.", "Together these used 2.2 vCPU-hours."]}}